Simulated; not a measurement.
{"formula": "Ba2Si5N8", "space_group": "Pmn2_1", "property": "elastic stiffness", "method": {"name": "r²SCAN, from the stresses under strains of about 1% with the atoms relaxed, at 0 K", "program": "dft", "known_error": "In our tests of r²SCAN on semiconductors and insulators without moments, the bulk modulus was typically 6% from the measured one (167 crystals), and the shear modulus 4%, mostly too high (57)."}, "notes": ["The constants are the independent ones, in Voigt's notation, with x along a and y in the plane of a and b.", "The first three moduli are a polycrystal's, as Hill's means of Reuss's and Voigt's bounds, and they give the sound speeds and the Debye temperature. The hydrostatic bulk modulus is a single crystal's, in the limit of zero pressure. The minimum conductivity is Cahill's estimate of what vibrations alone would carry in the same solid fully disordered, at high temperature, and isn't the crystal's.", "An elastically stable crystal can still have unstable vibrations.", "The remaining notes are on the crystal's structure and ground state.", "The gap in r²SCAN is typically 20 to 30% too narrow, by our tests."], "structure": {"cell": {"a": 5.784, "b": 6.968, "c": 9.387}, "sites": [["Ba", "2a", 0, 0.1201, 0], ["Ba", "2a", 0, 0.1442, 0.3676], ["Si", "2a", 0, 0.5804, 0.9072], ["Si", "2a", 0, 0.6001, 0.4712], ["Si", "2a", 0, 0.9475, 0.6903], ["Si", "4b", 0.2493, 0.6639, 0.1887], ["N", "2a", 0, 0.4235, 0.6031], ["N", "2a", 0, 0.5818, 0.0973], ["N", "2a", 0, 0.8014, 0.8386], ["N", "2a", 0, 0.8242, 0.5327], ["N", "4b", 0.2383, 0.0947, 0.6982], ["N", "4b", 0.2469, 0.554, 0.3611]], "relaxed_in": "r²SCAN", "starting_structure": "a calculated one from the Materials Project"}, "values": {"bulk_modulus_GPa": 174, "shear_modulus_GPa": 109, "young_modulus_GPa": 270, "poisson_ratio": 0.24, "elastically_stable": true, "elastic_constants_GPa": {"C11": 363, "C12": 76.4, "C13": 80.6, "C22": 322, "C23": 124, "C33": 317, "C44": 113, "C55": 105, "C66": 91.6}, "density_g_per_cm3": 4.63, "hydrostatic_bulk_modulus_GPa": 174, "bulk_modulus_bounds_GPa": [174, 174], "shear_modulus_bounds_GPa": [108, 110], "universal_anisotropy_index": 0.12, "bulk_over_shear_modulus": 1.6, "young_moduli_along_x_y_z_GPa": [335, 268, 262], "linear_compressibilities_along_x_y_z_per_TPa": [1.93, 1.91, 1.92], "longitudinal_sound_speed_km_per_s": 8.3, "transverse_sound_speed_km_per_s": 4.85, "mean_sound_speed_km_per_s": 5.38, "debye_temperature_K": 688, "minimum_lattice_thermal_conductivity_W_per_m_K": 1.8}, "ground_state": {"method": "r²SCAN", "program": "dft", "energy_above_hull_meV_per_atom": 0, "magnetic_order": "none"}, "run_times": {"this_property": ["r²SCAN relaxation in a fixed cell for the elastic constants, 7 runs (30 atoms, 48 k-points): from 16 s to 46 s (both of those: 5 steps) on 16 vCPUs (AMD EPYC), summing to 3.2 min."]}}